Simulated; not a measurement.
{"formula": "LiPdIn2", "space_group": "Fm-3m", "property": "electron–phonon coupling and superconductivity", "method": {"name": "Harmonic phonons and their coupling to the electrons by linear response in r²SCAN, without spin–orbit coupling, and then the isotropic Eliashberg equations, with an assumed μ* of 0.13, the conventional value (arXiv:cond-mat/9604124), which we take at the phonons' root mean square energy", "program": "dft", "known_error": "In our tests on 39 superconductors it gave 0.3 to 5.5 times the measured transition temperature, and typically 1.3 times, on 20 its λ was typically 1.5 times the value inferred from experiment, and a few metals that hardly superconduct, or don't, got transitions of up to 12 K."}, "notes": ["The mesh of phonons stands for a supercell 14 Å wide. The electrons' smearing of 0.4 eV, with which the phonons were calculated, can hide a weak charge-density wave. For the sums over the Fermi surface, the phonons and their coupling were interpolated onto a much denser mesh.", "A transition temperature of zero means that none was found down to 0.1 K.", "Our own script gets the gap at 0 K, which is Δ and not 2Δ, from the isotropic transition by Mitrović's fit, the coherence length from that gap, and the penetration depth from λ and the plasma energy, as means over directions for a crystal without defects."], "caution": "Some of these results are doubtful; see the notes after them.", "structure": {"cell": {"a": 6.553}, "sites": [["Li", "4a", 0, 0, 0], ["Pd", "4b", 0.5, 0.5, 0.5], ["In", "8c", 0.25, 0.25, 0.25]], "relaxed_in": "r²SCAN", "starting_structure": "a calculated one from the Materials Project"}, "values": {"electron_phonon_coupling_lambda": 0.4, "lambda_by_the_element_that_moves": {"Li": 0.03, "Pd": 0.15, "In": 0.21}, "three_lowest_branches_share_of_lambda_percent": 58, "most_strongly_coupled_share_of_the_zone_that_gives_half_of_lambda_percent": 39, "superconducting_temperature_K": 0.16, "superconducting_temperature_at_other_mu_star_K": {"0.10": 0.38, "0.16": 0}, "superconducting_temperature_anisotropic_K": 0.19, "superconducting_temperature_by_mcmillans_formula_K": 0.19, "superconducting_temperature_by_allen_and_dynes_formula_K": 0.19, "superconducting_gap_meV": 0.024, "london_penetration_depth_nm": 33, "coherence_length_nm": 7000, "sommerfeld_coefficient_with_phonon_enhancement_mJ_per_K2_per_mol_of_formula_units": 3.4, "states_of_both_spins_at_fermi_level_per_eV_per_atom": 0.26, "plasma_energy_eV": 7.0, "root_mean_square_fermi_speed_1e6_m_per_s": 1.14, "coupling_weighted_logarithmic_mean_phonon_energy_meV": 9.5, "coupling_weighted_root_mean_square_phonon_energy_meV": 15, "lambda_times_mean_square_phonon_energy_meV2": 84, "phonon_energy_below_which_half_of_lambda_lies_meV": 9.0, "highest_phonon_energy_meV": 41}, "ground_state": {"method": "r²SCAN", "program": "dft", "energy_above_hull_meV_per_atom": 7, "magnetic_order": "none"}, "notes_on_the_results": {"notes": ["The anisotropic transition temperature is from equations that let the gap vary over the Fermi surface, and follow the density of states away from the Fermi level. At a quarter of that temperature, the middle 90% of the states at the Fermi level have gaps of 0.020 to 0.034 meV, a spread of 51% of their mean. With a transition under 1 K, that spread is unsure, and isn't among the values.", "With an eighth of the points on the mesh for the Fermi surface, λ comes out 16% higher, and the transition 0.3 K higher. That is usually mostly the coarser mesh's own error, and no error bar. The full mesh's density of states is within 3% of the converged one. The phonons' own mesh wasn't refined. The phonons were calculated directly at none of the wavevectors that would double the primitive cell, so an instability there could be missed."]}, "run_times": {"this_property": ["r²SCAN single point (4 atoms, 5×5×5 k-mesh): 4 s on 4 vCPUs (AMD EPYC).", "r²SCAN relaxation, 2 runs (4 atoms, 2 steps): 6 s (8×8×8 k-mesh) and 11 s (14×14×14 k-mesh) on 4 vCPUs (AMD EPYC).", "r²SCAN DFPT electron–phonon coupling with its ground state, Boltzmann resistivity and Eliashberg equations (4 atoms, 9×9×9 k-mesh, 3×3×3 q-mesh, 22×22×22 fine k- and q-mesh): 7.5 min on 16 vCPUs (AMD EPYC).", "Together these used 2.0 vCPU-hours."]}}